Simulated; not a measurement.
{"formula": "TiSn2O4", "space_group": "P4_2/mbc", "property": "spin–orbit splittings at the band edges", "method": {"name": "r²SCAN with spin–orbit coupling", "program": "dft", "known_error": "In our tests on 11 semiconductors with no atom heavier than tellurium, r²SCAN's split-off energies were typically 5% under the measured ones (in Carrier and Wei, arXiv:cond-mat/0403409), while its gaps are usually too narrow, and its spin splittings have had only one test against measurement (Sakano et al., arXiv:1205.3005)."}, "notes": ["The bands, and so the gap, were made self-consistent with spin–orbit coupling, with no atom moved.", "The crystal has an inversion, which with time reversal keeps every level twofold, so no band's spins are split.", "Coordinates of k are in the reciprocal axes of the conventional cell.", "The remaining notes are on the crystal's structure and ground state.", "The gap in r²SCAN is typically 20 to 30% too narrow, by our tests."], "structure": {"cell": {"a": 8.533, "c": 5.923}, "sites": [["Ti", "4d", 0, 0.5, 0.25], ["Sn", "8h", 0.148, 0.1633, 0], ["O", "8g", 0.3366, 0.8366, 0.25], ["O", "8h", 0.0979, 0.6192, 0]], "relaxed_in": "r²SCAN", "starting_structure": "a calculated one from the Materials Project"}, "values": {"r²SCAN_gap_without_the_coupling_eV": 1.22, "r²SCAN_gap_with_the_coupling_eV": 1.22, "valence_top_at": "near k = (0.3, 0, 0)", "conduction_bottom_at": "Γ", "valence_spin_splitting_meV": 0, "valence_spin_splitting_coefficient_α_eV_Å": 0, "conduction_spin_splitting_meV": 0, "conduction_spin_splitting_coefficient_α_eV_Å": 0}, "measured": ["Measured: band gap 1.5 eV (powder, surface photovoltage spectroscopy).", "Measured: optical gap 1.5 eV (roughly, the onset of the photovoltage, at an unstated temperature, by surface photovoltage spectroscopy, on a powder)."], "ground_state": {"method": "r²SCAN", "program": "dft", "energy_above_hull_meV_per_atom": 22, "magnetic_order": "none"}, "notes_on_the_results": {"notes": ["Without the coupling, neither edge is a threefold level that lies clear of the other bands, so no split-off energy is given."]}, "run_times": {"this_property": ["r²SCAN+SOC single point with band energies (28 atoms, 24 k-points, with a search for the band edges): 7.8 min on 16 vCPUs (AMD EPYC)."]}}